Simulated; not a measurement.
{"formula": "BiSc3Te2", "space_group": "I4/mmm", "property": "relaxed structure and formation energy", "method": {"name": "r²SCAN+rVV10", "program": "our DFT code"}, "notes": ["A learned potential took the relaxation's first steps, and DFT finished it. No distortion of lower symmetry was looked for, except any that an order of spins or orbitals brings, so the crystal may be unstable against one.", "The values with spin–orbit coupling rest on a further run, with no atom moved. All the others leave it out. In our tests on six compounds, our DFT code and VASP differed by 0.01 eV per atom on average in the coupling's effect on the formation energy.", "The hull is built from a list of measured and predicted phases of these elements, in the same method. Most of those were relaxed by a learned potential and then loosely by DFT, which in a few left the potential's cell as it was.", "In our tests the cohesive energies of 22 transition metals missed by 0.4 eV per atom on average, and a compound carries its elements' errors in proportion.", "Without spin–orbit coupling, which lowers free atoms of Tl, Pb, Bi and Po, the cohesive energy is too high.", "The states at the Fermi level are averaged over about 0.1 eV.", "A label such as Sc1 counts that element's sites, in the structure's order.", "Our list of phases has no other structure of this formula, so none was compared."], "structure": {"cell": {"a": 4.175, "c": 17.689}, "sites": [["Bi", "2a", 0, 0, 0], ["Sc", "2b", 0, 0, 0.5], ["Sc", "4e", 0, 0, 0.1669], ["Te", "4e", 0, 0, 0.3329]], "relaxed_in": "r²SCAN+rVV10", "before_relaxation": {"source": "a calculated one from the Alexandria database", "space_group": "I4/mmm", "cell": {"a": 4.202, "c": 17.795}, "sites": [["Bi", "2a", 0, 0, 0], ["Sc", "2b", 0, 0, 0.5], ["Sc", "4e", 0, 0, 0.1681], ["Te", "4e", 0, 0, 0.3336]]}}, "values": {"formation_energy_eV_per_atom": -1.155, "energy_above_hull_meV_per_atom": 52, "cohesive_energy_eV_per_atom": 4.52, "band_gap_eV": 0.0, "states_at_fermi_level_per_eV_per_atom": 0.62, "unenhanced_sommerfeld_coefficient_mJ_per_K2_per_mol_of_atoms": 1.45, "density_g_per_cm3": 6.45, "volume_Å3_per_atom": 25.69, "magnetic_order": "none", "formation_energy_with_spin_orbit_eV_per_atom": -1.141, "band_gap_with_spin_orbit_eV": 0.0, "states_at_fermi_level_with_spin_orbit_per_eV_per_atom": 0.62, "dimensions_of_bonding": 3, "is_polar": false, "nearest_neighbours_Å": {"Sc–Te": 2.94, "Bi–Sc": 2.95}, "neighbours": {"Bi": "6 Sc at 2.95 Å [octahedron]", "Sc1": "4 Bi at 2.95 Å and 2 Te at 2.96 Å", "Sc2": "5 Te (1 at 2.94 and 4 at 2.95 Å) and 1 Bi at 2.95 Å", "Te": "6 Sc (1 at 2.94, 4 at 2.95 and 1 at 2.96 Å) [TeSc₆ octahedron]"}, "lowest_mixture_of_other_formulas": [{"formula": "Sc2BiTe", "space_group": "Pbcm", "share_of_atoms": 0.667, "formation_energy_eV_per_atom": -1.129, "structure_is_from": "OQMD"}, {"formula": "ScTe", "space_group": "P6_3/mmc", "share_of_atoms": 0.333, "formation_energy_eV_per_atom": -1.363, "structure_is_from": "the Materials Project"}], "energy_above_that_mixture_meV_per_atom": 52}, "notes_on_the_results": {"notes": ["Through its 2 Te, Sc1 shares corners with 10 Sc (Sc–Te–Sc 90 to 180°). Through its 5 Te, Sc2 shares edges with 8 Sc, and corners with 9 Sc (Sc–Te–Sc 90 to 180°). That count leaves out Bi.", "The formation energy is relative to rhombohedral Bi, hcp Sc (ferromagnetic in r²SCAN+rVV10, unlike the real metal; the moments lower that metal by about 40 meV per Sc atom) and trigonal Te.", "No lower state came from starting with parallel or opposed spins."], "on_the_method": {"known_error": "On compounds with a large volume per atom in our tests, it missed measured formation enthalpies by 0.06 eV per atom and volumes by 1.7% on average. Its competing phases and elements may have used any of our builds. Put on one zero, their energies agreed within 0.13 meV per atom in nine of ten, but about one magnetic run in fifty ended in another state."}}, "run_times": {"relaxation_and_ground_state": ["The learned potential PET-MAD, first guess at the structure, which DFT may not use (6 atoms): 10 s on 4 vCPUs (Intel Xeon).", "Our DFT code, r²SCAN+rVV10 single point, 10 runs: from 6 s (6 atoms, 200 k-points, light settings) to 19 s (12 atoms, 100 k-points, spin-polarised, light settings) on 4 vCPUs (AMD EPYC), summing to 1.8 min.", "Our DFT code, r²SCAN+rVV10 single point, 2 runs (12 atoms, 100 k-points, spin-polarised, light settings): 9 to 10 s each on 16 vCPUs (AMD EPYC).", "Our DFT code, r²SCAN+rVV10 relaxation (6 atoms, 243 k-points, 6 steps): 14 s on 4 vCPUs (AMD EPYC).", "Our DFT code, r²SCAN+rVV10 single point with band energies (6 atoms, 400 k-points, bands at 157 k-points): 9 s on 16 vCPUs (AMD EPYC).", "Our DFT code, r²SCAN+rVV10 single point with density of states (6 atoms, 147 k-points, 1,176-point k-mesh for the density of states): 20 s on 4 vCPUs (AMD EPYC).", "Our DFT code, r²SCAN+rVV10+SOC single point with density of states (6 atoms, 147 k-points, 1,176-point k-mesh for the density of states): 16 s on 16 vCPUs (AMD EPYC).", "Together these used 22 vCPU-minutes."]}}